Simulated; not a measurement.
{"formula": "CsMo3Br3Cl4", "space_group": "P-31c", "property": "relaxed structure and formation energy", "method": {"name": "r²SCAN+U+rVV10 (U = 2.7 eV on Mo)", "program": "dft", "known_error": "On oxides and halides with a U in our tests, it missed measured formation enthalpies by 0.03 eV per atom and volumes by 2% on average. Its competing phases and elements may have used any of our builds. Put on one zero, their energies agreed within 0.13 meV per atom in nine of ten, but about one magnetic run in fifty ended in another state."}, "notes": ["The hull is built from a list of measured and predicted phases of these elements, in the same method. Most of those were relaxed by a learned potential and then loosely by DFT, which in a few left the potential's cell as it was.", "The energies of the metals with a U, and of O₂, F₂ and Cl₂, each have a shift that is fitted to measured formation enthalpies.", "A label such as Cs1 counts that element's sites, in the structure's order.", "The formation energy is relative to bcc Cs, Mo's fitted energy, solid Br₂ and Cl₂'s fitted energy.", "In our tests on five chlorides and bromides, the gap in r²SCAN with a U was up to 1.5 eV too narrow."], "caution": "Some of these results are doubtful; see the notes after them.", "values": {"formation_energy_eV_per_atom": -0.988, "energy_above_hull_meV_per_atom": 269, "band_gap_eV": 2.99, "gap_is_direct": true, "least_direct_gap_eV": 2.99, "density_g_per_cm3": 4.17, "volume_Å3_per_atom": 29.02, "magnetic_order": "none", "dimensions_of_bonding": 3, "is_polar": false, "nearest_neighbours_Å": {"Mo–Cl": 2.48, "Mo–Br": 2.58, "Cs–Br": 3.55, "Cs–Cl": 3.76}, "neighbours": {"Cs1": "6 Br at 3.55 Å", "Cs2": "8 Cl (6 at 3.76 and 2 at 4.32 Å) and 6 Br at 3.90 Å", "Mo": "4 Cl (1 at 2.48, 1 at 2.49 and 2 at 2.51 Å), 1 Br at 2.58 Å and 4 Mo (1 at 2.58, 2 at 2.60 and 1 at 2.61 Å)", "Br": "1 Mo at 2.58 Å and 2 Cs at 3.55 and 3.90 Å", "Cl1": "3 Mo at 2.48 Å and 1 Cs at 4.32 Å", "Cl2": "3 Mo (1 at 2.49 and 2 at 2.51 Å) and 1 Cs at 3.76 Å"}, "lowest_mixture_of_other_formulas": [{"formula": "Cs3Mo2Cl9", "space_group": "P6_3/mmc", "share_of_atoms": 0.424, "formation_energy_eV_per_atom": -1.822, "structure_is_from": "the Materials Project"}, {"formula": "MoBr3", "space_group": "R-3", "share_of_atoms": 0.364, "formation_energy_eV_per_atom": -0.895, "structure_is_by_analogy": true}, {"formula": "MoCl3", "space_group": "C2/m", "share_of_atoms": 0.121, "formation_energy_eV_per_atom": -1.308, "structure_is_from": "the Materials Project"}, {"formula": "Mo", "share_of_atoms": 0.091}], "energy_above_that_mixture_meV_per_atom": 269}, "measured": ["Measured on CsMo3Br3Cl4 (P31c): volume 29.28 Å³/atom (diffraction)."], "structure": {"cell": {"a": 10.009, "c": 14.715}, "sites": [["Cs", "2b", 0, 0, 0], ["Cs", "2c", "1/3", "2/3", 0.25], ["Mo", "12i", 0.1825, 0.5172, 0.678], ["Br", "12i", 0.043, 0.3525, 0.0838], ["Cl", "4f", "1/3", "2/3", 0.5438], ["Cl", "12i", 0.0472, 0.3759, 0.8205]], "relaxed_in": "r²SCAN+U+rVV10 (U = 2.7 eV on Mo)", "before_relaxation": {"source": "a calculated one from the Materials Project", "space_group": "P31c", "cell": {"a": 10.313, "c": 15.81}, "sites": [["Cs", "2a", 0, 0, 0], ["Cs", "2b", "1/3", "2/3", 0.226], ["Mo", "6c", 0.1824, 0.5232, 0.664], ["Mo", "6c", 0.1888, 0.6724, 0.7995], ["Br", "6c", 0.0251, 0.696, 0.3882], ["Br", "6c", 0.0396, 0.3602, 0.0747], ["Cl", "2b", "1/3", "2/3", 0.5392], ["Cl", "2b", "1/3", "2/3", 0.9238], ["Cl", "6c", 0.0496, 0.393, 0.7973], ["Cl", "6c", 0.0621, 0.6816, 0.6661]]}}, "notes_on_the_results": {"notes": ["DFT reaches this structure both by itself and after a learned potential has taken the relaxation's first steps. No distortion of lower symmetry was looked for, except any that an order of spins or orbitals brings, so the crystal may be unstable against one.", "The crystal's relaxation began in space group P31c with 44 atoms in the primitive cell, and ended within 0.03 Å of the higher symmetry of space group P-31c.", "Through its 1 Br and 4 Cl, Mo shares edges with 4 Mo. That count leaves out Cs.", "Another structure of this formula, one from the Materials Project in space group P31c, is level with the crystal, and has nearly the same volume.", "The lowest calculated mixture of competing phases rests on the fitted energy of Mo, with which that metal's compounds are usually off by 0.1 eV for each of its atoms, and seldom by over 0.3. Alloys and other metal-rich compounds of Mo are left out in r²SCAN+U+rVV10, and one of them might lower the mixture.", "No moments survive from a start with parallel spins.", "Occupations of the d shells' natural orbitals, out of 1 for each spin, with U = 2.7 eV on Mo: Mo, 0.69, 0.60, 0.59, 0.38, 0.25 in both spins.", "The band gap is direct, at a point near k = (0.61, −0.31, 0.4). The conduction bands are as low at Γ, to within 0.01 eV. Here k is in the reciprocal axes of the conventional cell.", "A U works against bonds between atoms of Mo or W, and favours moments in their place. In our tests on real crystals that kept such bonds, the U raised the energies above the hull of four oxides of the type A₂Mo₃O₈ by 90 to 125 meV per atom, but those of two other oxides by under 40. There are such bonds in this crystal, whose energy above the hull may therefore be much too high, unless the competing phases have them too."]}, "run_times": {"relaxation_and_ground_state": ["The learned potential PET-MAD, first guess at the structure, which DFT may not use (44 atoms): 15 s on 4 vCPUs (AMD EPYC).", "r²SCAN+U+rVV10 single point, 2 runs (44 atoms, 12 k-points, spin-polarised): 22 to 31 s each on 16 vCPUs (AMD EPYC).", "r²SCAN+U+rVV10 relaxation, 5 runs (44 atoms): from 12 s (2×2×2 k-mesh, 2 steps) to 39 s (48 k-points, 2 steps) on 16 vCPUs (AMD EPYC), summing to 2.0 min.", "r²SCAN+U+rVV10 single point with band energies, 3 runs (44 atoms, 48 k-points): from 49 s (bands at 17 k-points) to 67 s (bands at 24 k-points) on 16 vCPUs (AMD EPYC), summing to 2.9 min.", "Together these used 94 vCPU-minutes."]}}